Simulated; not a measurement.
{"formula": "MnSn2Te3", "space_group": "Pnma", "property": "relaxed structure and formation energy", "method": {"name": "r²SCAN+rVV10", "program": "our DFT code"}, "notes": ["A learned potential took the relaxation's first steps, and DFT finished it. No distortion of lower symmetry was looked for, except any that an order of spins or orbitals brings, so the crystal may be unstable against one.", "The values with spin–orbit coupling rest on a further run, with no atom moved and the spins started along c. All the others leave it out. In our tests on six compounds, our DFT code and VASP differed by 0.01 eV per atom on average in the coupling's effect on the formation energy.", "The hull is built from a list of measured and predicted phases of these elements, in the same method. Most of those were relaxed by a learned potential and then loosely by DFT, which in a few left the potential's cell as it was.", "In our tests the cohesive energies of 22 transition metals missed by 0.4 eV per atom on average, and a compound carries its elements' errors in proportion.", "A label such as Sn1 counts that element's sites, in the structure's order.", "The formation energy is relative to antiferromagnetic δ-Mn (lower in r²SCAN+rVV10 than its usual form), grey Sn and trigonal Te.", "Our list of phases has no other structure of this formula, so none was compared.", "Its gap is called direct or indirect in the zone of the magnetic cell, which is twice as large as the crystal's primitive cell and folds its bands.", "Without a U, the gap in r²SCAN+rVV10 of a compound with moments on an open d shell can be several times too narrow.", "r²SCAN+rVV10 can choose the wrong magnetic order, or give one to a crystal that really has none."], "values": {"formation_energy_eV_per_atom": -0.296, "energy_above_hull_meV_per_atom": 82, "cohesive_energy_eV_per_atom": 3.28, "band_gap_eV": 0.51, "gap_is_direct": false, "least_direct_gap_eV": 0.57, "density_g_per_cm3": 5.84, "volume_Å3_per_atom": 32.01, "magnetic_order": "antiferromagnetic", "kind_of_order_is_decided_in_this_method": true, "net_moment_μB_per_formula_unit": 0.0, "formation_energy_with_spin_orbit_eV_per_atom": -0.285, "band_gap_with_spin_orbit_eV": 0.46, "dimensions_of_bonding": 3, "is_polar": false, "nearest_neighbours_Å": {"Mn–Te": 2.7, "Sn–Te": 2.98}, "neighbours": {"Mn": "4 Te (1 at 2.70, 2 at 2.71 and 1 at 2.72 Å) and 2 Sn at 3.65 Å [MnTe₄ tetrahedron, angles 105 to 116°]", "Sn1": "5 Te (2 at 3.00, 1 at 3.05 and 2 at 3.54 Å) and 2 Mn at 3.65 Å [2 more Te at 3.92 Å]", "Sn2": "4 Te (2 at 2.98, 1 at 3.25 and 1 at 3.30 Å) [SnTe₄, all to one side, with angles of 81, 88, 94 and 164°; 2 more Te at 3.72 Å]", "Te1": "2 Mn at 2.71 Å (106° apart) and 2 Sn at 3.05 and 3.30 Å", "Te2": "1 Mn at 2.70 Å and 4 Sn (2 at 3.00 and 2 at 3.54 Å)", "Te3": "1 Mn at 2.72 Å and 3 Sn (2 at 2.98 and 1 at 3.25 Å)"}, "lowest_mixture_of_other_formulas": [{"formula": "SnTe", "space_group": "Fm-3m", "share_of_atoms": 0.667, "formation_energy_eV_per_atom": -0.283, "structure_is_from": "the Materials Project"}, {"formula": "MnTe", "space_group": "P4/nmm", "share_of_atoms": 0.333, "formation_energy_eV_per_atom": -0.568, "structure_is_from": "our own calculations"}], "energy_above_that_mixture_meV_per_atom": 82}, "structure": {"cell": {"a": 9.376, "b": 4.346, "c": 18.856}, "sites": [["Mn", "4c", 0.1422, 0.25, 0.1431], ["Sn", "4c", 0.0842, 0.25, 0.7493], ["Sn", "4c", 0.2221, 0.25, 0.4871], ["Te", "4c", 0.0007, 0.25, 0.9058], ["Te", "4c", 0.2061, 0.25, 0.283], ["Te", "4c", 0.3997, 0.25, 0.0764]], "relaxed_in": "r²SCAN+rVV10", "before_relaxation": {"source": "a calculated one from the Alexandria database", "space_group": "Pnma", "cell": {"a": 9.299, "b": 4.429, "c": 19.084}, "sites": [["Mn", "4c", 0.14, 0.25, 0.1426], ["Sn", "4c", 0.0808, 0.25, 0.7468], ["Sn", "4c", 0.2298, 0.25, 0.49], ["Te", "4c", 0.0061, 0.25, 0.9048], ["Te", "4c", 0.2029, 0.25, 0.2808], ["Te", "4c", 0.3991, 0.25, 0.0771]]}}, "notes_on_the_results": {"notes": ["Through its 4 Te, Mn shares edges with 4 Sn, and corners with 2 Mn (Mn–Te–Mn 106°) and 3 Sn. Through its 5 Te, Sn1 shares edges with 2 Mn and 4 Sn, and corners with 2 Mn and 5 Sn (Sn–Te–Sn 143 to 156°). Through its 4 Te, Sn2 shares edges with 2 Mn and 2 Sn, and corners with 1 Mn and 3 Sn (Sn–Te–Sn 94 to 143°).", "The MnTe in the mixture lies 12 meV per atom below its usual form, which is in space group P6_3/mmc (COD 1537607)."], "on_the_method": {"known_error": "On compounds with a large volume per atom in our tests, it missed measured formation enthalpies by 0.06 eV per atom and volumes by 1.7% on average. Its competing phases and elements may have used any of our builds. Put on one zero, their energies agreed within 0.13 meV per atom in nine of ten, but about one magnetic run in fifty ended in another state."}}, "run_times": {"relaxation_and_ground_state": ["The learned potential PET-OMat, first guess at the structure, which DFT may not use (24 atoms): 10 s on 4 vCPUs (AMD EPYC).", "Our DFT code, r²SCAN+rVV10 single point (24 atoms, 12 k-points, spin-polarised): 37 s on 4 vCPUs (AMD EPYC).", "Our DFT code, r²SCAN+rVV10 single point, 13 runs (spin-polarised): from 14 s (24 atoms, 30 k-points, light settings) to 39 s (48 atoms, 16 k-points, light settings) on 16 vCPUs (AMD EPYC), summing to 5.3 min.", "Our DFT code, r²SCAN+rVV10 relaxation, 4 runs (spin-polarised): from 32 s (24 atoms, 56 k-points, 2 steps) to 2.3 min (48 atoms, 18 k-points, 9 steps) on 16 vCPUs (AMD EPYC), summing to 5.3 min.", "Our DFT code, r²SCAN+rVV10 single point with band energies, 3 runs (48 atoms, spin-polarised): from 77 s (8 k-points, bands at 13 k-points) to 3.7 min (24 k-points, bands at 47 k-points) on 16 vCPUs (AMD EPYC), summing to 7.0 min.", "Our DFT code, r²SCAN+rVV10+SOC single point with band energies (48 atoms, 8 k-points, bands at 13 k-points): 5.2 min on 16 vCPUs (AMD EPYC).", "Together these used 6.1 vCPU-hours."]}}